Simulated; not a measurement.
{"material": "amorphous B₀.₆Nb₀.₄O₁.₉ on 4H-SiC", "family": "amorphous insulators on GaN and silicon carbide", "design": {"channel": "4H-SiC", "host": "B", "guest": "Nb", "share": 0.4, "nitrogen": 0}, "what": "one periodic stack of amorphous B₀.₆Nb₀.₄O₁.₉ and 4H-SiC(0001), with two interfaces", "formula": "Nb15B23C120H24O84Si120", "method": "Quenched from the melt with the learned potential PET-MAD, and partly relaxed in r²SCAN with the channel's inner planes held. The barriers use this stack's line-up, HSE06 edges for the channel, and dielectric-dependent PBE0 edges for the vibrating glass. The channel is two mirrored halves, whose backs are capped with hydrogen and face each other across a gap.", "check_against_measurements": {"summary": "Barriers for holes were compared with 18 photoemission values from three groups, mostly of simple oxides on GaN. A change of insulator within one group's values was 0.63 eV off, against 1.03 eV for predicting no change, but among the metal oxides alone it was hardly better than predicting no change. Barriers for electrons failed the same check (1.6 eV off, no better than no change), and oxynitrides, the interface's own dipole and the other properties are unchecked.", "properties": {"barrier for holes": {"bar": "missed, with an error in a change of 0.63 eV, where 0.5 was allowed and predicting no change gives 1.03", "least_change_taken_as_resolved": "0.65 eV"}}, "failed": {"barrier for electrons": "an error in a change of 1.63 eV, against a bar of 0.50 and 1.60 for predicting no change"}}, "known_limit": "Against 12 measured cases on GaN and SiC, ten of this method's conduction edges were within about 0.8 eV, as often high as low. MgO's was about 3 eV too low, and that of an oxide of Al and Ti 1.5 eV too high. So a change in the barrier for electrons between insulators was no better than predicting none.", "caveats": ["By our own rule, a cell is partly crystallised if its cations' strongest Bragg peak is over half a perfect crystal's. Glassy ones have 0.15 to 0.4 of it, and some lie between.", "The hybrid's gaps of these glasses can miss those of real films by about 2 eV either way. Silica's is 9.9 eV against a measured 8.9 (Afanas'ev and Stesmans, 2000), and MgO's barriers on GaN are 2.3 eV for holes and 0.1 for electrons, against a measured 1.2 and 2.8 (Supardan and colleagues, 2019)."], "quench_ps": 13.8, "partly_crystallised": false, "strongest_bragg_peak_of_the_cations": 0.228, "barriers_ev": {"electrons": 0.0, "holes": 3.114}, "r2scan_gap_at_one_k_point_ev": 2.095, "largest_force_left_ev_angstrom": 0.135, "structure_from_learned_potential": {"lattice_angstrom": [[9.228, 5.328, 0.0], [-9.228, 5.328, 0.0], [0.0, 0.0, 48.855]], "sites_fractional": [["Si", 0.9972, 0.4992, 0.5622], ["Si", 0.1693, 0.8413, 0.5625], ["Si", 0.9945, 0.9994, 0.5608], ["Si", 0.1626, 0.3282, 0.5613], ["Si", 0.3356, 0.669, 0.5625], ["Si", 0.3281, 0.1608, 0.5612], ["Si", 0.5019, 0.4962, 0.5609], ["Si", 0.6656, 0.8325, 0.5593], ["Si", 0.5012, 0.001, 0.559], ["Si", 0.6627, 0.335, 0.5602], ["Si", 0.8334, 0.6727, 0.5604], ["Si", 0.8319, 0.1656, 0.5598], ["C", 0.1664, 0.6687, 0.5504], ["C", 0.3341, 0.9999, 0.5473], ["C", 0.1638, 0.1643, 0.5479], ["C", 0.3328, 0.4988, 0.5501], ["C", 0.4984, 0.8325, 0.5475], ["C", 0.4946, 0.3288, 0.5475], ["C", 0.6639, 0.6646, 0.5471], ["C", 0.8307, 0.9997, 0.5467], ["C", 0.6674, 0.1701, 0.5478], ["C", 0.8325, 0.5022, 0.5486], ["C", 0.0016, 0.8363, 0.5481], ["C", 0.9996, 0.3346, 0.5481], ["Si", 0.1666, 0.6673, 0.5105], ["Si", 0.333, 0.9999, 0.5092], ["Si", 0.1661, 0.1661, 0.5095], ["Si", 0.3333, 0.4998, 0.5102], ["Si", 0.4992, 0.8327, 0.5092], ["Si", 0.4987, 0.3322, 0.5093], ["Si", 0.6661, 0.666, 0.5091], ["Si", 0.8331, 0.9999, 0.5089], ["Si", 0.6669, 0.1676, 0.5092], ["Si", 0.8335, 0.5006, 0.5097], ["Si", 0.0006, 0.8341, 0.5096], ["Si", 0.0001, 0.3338, 0.5096], ["C", 0.1667, 0.5, 0.4966], ["C", 0.3333, 0.8333, 0.4966], ["C", 0.1667, 1.0, 0.4966], ["C", 0.3333, 0.3333, 0.4966], ["C", 0.5, 0.6667, 0.4966], ["C", 0.5, 0.1667, 0.4966], ["C", 0.6667, 0.5, 0.4966], ["C", 0.8333, 0.8333, 0.4966], ["C", 0.6667, 1.0, 0.4966], ["C", 0.8333, 0.3333, 0.4966], ["C", 0.0, 0.6667, 0.4966], ["C", 0.0, 0.1667, 0.4966], ["Si", 0.1667, 0.5, 0.4579], ["Si", 0.3333, 0.8333, 0.4579], ["Si", 0.1667, 1.0, 0.4579], ["Si", 0.3333, 0.3333, 0.4579], ["Si", 0.5, 0.6667, 0.4579], ["Si", 0.5, 0.1667, 0.4579], ["Si", 0.6667, 0.5, 0.4579], ["Si", 0.8333, 0.8333, 0.4579], ["Si", 0.6667, 1.0, 0.4579], ["Si", 0.8333, 0.3333, 0.4579], ["Si", 0.0, 0.6667, 0.4579], ["Si", 0.0, 0.1667, 0.4579], ["C", 0.1667, 0.6667, 0.4449], ["C", 0.3333, 0.0, 0.4449], ["C", 0.1667, 0.1667, 0.4449], ["C", 0.3333, 0.5, 0.4449], ["C", 0.5, 0.8333, 0.4449], ["C", 0.5, 0.3333, 0.4449], ["C", 0.6667, 0.6667, 0.4449], ["C", 0.8333, 0.0, 0.4449], ["C", 0.6667, 0.1667, 0.4449], ["C", 0.8333, 0.5, 0.4449], ["C", 0.0, 0.8333, 0.4449], ["C", 0.0, 0.3333, 0.4449], ["Si", 0.1667, 0.6667, 0.4063], ["Si", 0.3333, 0.0, 0.4063], ["Si", 0.1667, 0.1667, 0.4063], ["Si", 0.3333, 0.5, 0.4063], ["Si", 0.5, 0.8333, 0.4063], ["Si", 0.5, 0.3333, 0.4063], ["Si", 0.6667, 0.6667, 0.4063], ["Si", 0.8333, 0.0, 0.4063], ["Si", 0.6667, 0.1667, 0.4063], ["Si", 0.8333, 0.5, 0.4063], ["Si", 0.0, 0.8333, 0.4063], ["Si", 0.0, 0.3333, 0.4063], ["C", 1.0, 0.5, 0.3935], ["C", 0.1667, 0.8333, 0.3935], ["C", 0.0, 0.0, 0.3935], ["C", 0.1667, 0.3333, 0.3935], ["C", 0.3333, 0.6667, 0.3935], ["C", 0.3333, 0.1667, 0.3935], ["C", 0.5, 0.5, 0.3935], ["C", 0.6667, 0.8333, 0.3935], ["C", 0.5, 1.0, 0.3935], ["C", 0.6667, 0.3333, 0.3935], ["C", 0.8333, 0.6667, 0.3935], ["C", 0.8333, 0.1667, 0.3935], ["Si", 1.0, 0.5, 0.3548], ["Si", 0.1667, 0.8333, 0.3548], ["Si", 0.0, 0.0, 0.3548], ["Si", 0.1667, 0.3333, 0.3548], ["Si", 0.3333, 0.6667, 0.3548], ["Si", 0.3333, 0.1667, 0.3548], ["Si", 0.5, 0.5, 0.3548], ["Si", 0.6667, 0.8333, 0.3548], ["Si", 0.5, 1.0, 0.3548], ["Si", 0.6667, 0.3333, 0.3548], ["Si", 0.8333, 0.6667, 0.3548], ["Si", 0.8333, 0.1667, 0.3548], ["C", 0.1667, 0.6667, 0.3419], ["C", 0.3333, 0.0, 0.3419], ["C", 0.1667, 0.1667, 0.3419], ["C", 0.3333, 0.5, 0.3419], ["C", 0.5, 0.8333, 0.3419], ["C", 0.5, 0.3333, 0.3419], ["C", 0.6667, 0.6667, 0.3419], ["C", 0.8333, 0.0, 0.3419], ["C", 0.6667, 0.1667, 0.3419], ["C", 0.8333, 0.5, 0.3419], ["C", 0.0, 0.8333, 0.3419], ["C", 0.0, 0.3333, 0.3419], ["H", 0.1667, 0.6667, 0.32], ["H", 0.3333, 0.0, 0.32], ["H", 0.1667, 0.1667, 0.32], ["H", 0.3333, 0.5, 0.32], ["H", 0.5, 0.8333, 0.32], ["H", 0.5, 0.3333, 0.32], ["H", 0.6667, 0.6667, 0.32], ["H", 0.8333, 0.0, 0.32], ["H", 0.6667, 0.1667, 0.32], ["H", 0.8333, 0.5, 0.32], ["H", 0.0, 0.8333, 0.32], ["H", 0.0, 0.3333, 0.32], ["Si", 0.0002, 0.4983, 0.0007], ["Si", 0.1665, 0.8398, 0.9988], ["Si", 0.004, 0.0016, 0.9999], ["Si", 0.1639, 0.3375, 0.0005], ["Si", 0.3349, 0.6709, 0.9996], ["Si", 0.3281, 0.163, 0.9991], ["Si", 0.4989, 0.5014, 0.9992], ["Si", 0.6684, 0.8345, 0.0023], ["Si", 0.4977, 0.9965, 0.0006], ["Si", 0.6675, 0.3325, 0.0001], ["Si", 0.8365, 0.6662, 0.0006], ["Si", 0.83, 0.1647, 0.0006], ["C", 0.1663, 0.6693, 0.0115], ["C", 0.3337, 0.0007, 0.0132], ["C", 0.1667, 0.1711, 0.013], ["C", 0.3334, 0.5025, 0.0124], ["C", 0.5007, 0.8327, 0.0142], ["C", 0.4985, 0.3328, 0.0112], ["C", 0.6679, 0.6657, 0.0125], ["C", 0.8361, 0.0015, 0.0128], ["C", 0.6647, 0.1655, 0.0129], ["C", 0.834, 0.499, 0.0132], ["C", 0.9991, 0.8333, 0.0134], ["C", 0.9962, 0.3316, 0.0138], ["Si", 0.1668, 0.6678, 0.0509], ["Si", 0.3332, 1.0, 0.0514], ["Si", 0.1668, 0.1676, 0.0514], ["Si", 0.3336, 0.5005, 0.0513], ["Si", 0.4996, 0.833, 0.0521], ["Si", 0.4992, 0.3328, 0.0508], ["Si", 0.6668, 0.6662, 0.0515], ["Si", 0.8344, 0.0006, 0.0516], ["Si", 0.6661, 0.1665, 0.0516], ["Si", 0.8337, 0.4999, 0.0517], ["Si", 0.0001, 0.8333, 0.0515], ["Si", 0.9991, 0.3327, 0.0519], ["C", 0.1667, 0.5, 0.0643], ["C", 0.3333, 0.8333, 0.0643], ["C", 0.1667, 1.0, 0.0643], ["C", 0.3333, 0.3333, 0.0643], ["C", 0.5, 0.6667, 0.0643], ["C", 0.5, 0.1667, 0.0643], ["C", 0.6667, 0.5, 0.0643], ["C", 0.8333, 0.8333, 0.0643], ["C", 0.6667, 1.0, 0.0643], ["C", 0.8333, 0.3333, 0.0643], ["C", 0.0, 0.6667, 0.0643], ["C", 0.0, 0.1667, 0.0643], ["Si", 0.1667, 0.5, 0.1031], ["Si", 0.3333, 0.8333, 0.1031], ["Si", 0.1667, 1.0, 0.1031], ["Si", 0.3333, 0.3333, 0.1031], ["Si", 0.5, 0.6667, 0.1031], ["Si", 0.5, 0.1667, 0.1031], ["Si", 0.6667, 0.5, 0.1031], ["Si", 0.8333, 0.8333, 0.1031], ["Si", 0.6667, 1.0, 0.1031], ["Si", 0.8333, 0.3333, 0.1031], ["Si", 0.0, 0.6667, 0.1031], ["Si", 0.0, 0.1667, 0.1031], ["C", 0.1667, 0.6667, 0.116], ["C", 0.3333, 0.0, 0.116], ["C", 0.1667, 0.1667, 0.116], ["C", 0.3333, 0.5, 0.116], ["C", 0.5, 0.8333, 0.116], ["C", 0.5, 0.3333, 0.116], ["C", 0.6667, 0.6667, 0.116], ["C", 0.8333, 0.0, 0.116], ["C", 0.6667, 0.1667, 0.116], ["C", 0.8333, 0.5, 0.116], ["C", 0.0, 0.8333, 0.116], ["C", 0.0, 0.3333, 0.116], ["Si", 0.1667, 0.6667, 0.1546], ["Si", 0.3333, 0.0, 0.1546], ["Si", 0.1667, 0.1667, 0.1546], ["Si", 0.3333, 0.5, 0.1546], ["Si", 0.5, 0.8333, 0.1546], ["Si", 0.5, 0.3333, 0.1546], ["Si", 0.6667, 0.6667, 0.1546], ["Si", 0.8333, 0.0, 0.1546], ["Si", 0.6667, 0.1667, 0.1546], ["Si", 0.8333, 0.5, 0.1546], ["Si", 0.0, 0.8333, 0.1546], ["Si", 0.0, 0.3333, 0.1546], ["C", 1.0, 0.5, 0.1674], ["C", 0.1667, 0.8333, 0.1674], ["C", 0.0, 0.0, 0.1674], ["C", 0.1667, 0.3333, 0.1674], ["C", 0.3333, 0.6667, 0.1674], ["C", 0.3333, 0.1667, 0.1674], ["C", 0.5, 0.5, 0.1674], ["C", 0.6667, 0.8333, 0.1674], ["C", 0.5, 1.0, 0.1674], ["C", 0.6667, 0.3333, 0.1674], ["C", 0.8333, 0.6667, 0.1674], ["C", 0.8333, 0.1667, 0.1674], ["Si", 1.0, 0.5, 0.2061], ["Si", 0.1667, 0.8333, 0.2061], ["Si", 0.0, 0.0, 0.2061], ["Si", 0.1667, 0.3333, 0.2061], ["Si", 0.3333, 0.6667, 0.2061], ["Si", 0.3333, 0.1667, 0.2061], ["Si", 0.5, 0.5, 0.2061], ["Si", 0.6667, 0.8333, 0.2061], ["Si", 0.5, 1.0, 0.2061], ["Si", 0.6667, 0.3333, 0.2061], ["Si", 0.8333, 0.6667, 0.2061], ["Si", 0.8333, 0.1667, 0.2061], ["C", 0.1667, 0.6667, 0.2191], ["C", 0.3333, 0.0, 0.2191], ["C", 0.1667, 0.1667, 0.2191], ["C", 0.3333, 0.5, 0.2191], ["C", 0.5, 0.8333, 0.2191], ["C", 0.5, 0.3333, 0.2191], ["C", 0.6667, 0.6667, 0.2191], ["C", 0.8333, 0.0, 0.2191], ["C", 0.6667, 0.1667, 0.2191], ["C", 0.8333, 0.5, 0.2191], ["C", 0.0, 0.8333, 0.2191], ["C", 0.0, 0.3333, 0.2191], ["H", 0.1667, 0.6667, 0.241], ["H", 0.3333, 0.0, 0.241], ["H", 0.1667, 0.1667, 0.241], ["H", 0.3333, 0.5, 0.241], ["H", 0.5, 0.8333, 0.241], ["H", 0.5, 0.3333, 0.241], ["H", 0.6667, 0.6667, 0.241], ["H", 0.8333, 0.0, 0.241], ["H", 0.6667, 0.1667, 0.241], ["H", 0.8333, 0.5, 0.241], ["H", 0.0, 0.8333, 0.241], ["H", 0.0, 0.3333, 0.241], ["O", 0.8545, 0.574, 0.8566], ["O", 0.9901, 0.4943, 0.5954], ["Nb", 0.8578, 0.9035, 0.8023], ["O", 0.454, 0.6268, 0.7705], ["O", 0.9654, 0.9118, 0.6871], ["Nb", 0.4576, 0.0117, 0.6693], ["B", 0.4196, 0.5652, 0.7113], ["O", 0.003, 0.3397, 0.9296], ["O", 0.4179, 0.6498, 0.6906], ["O", 0.3442, 0.3148, 0.8341], ["Nb", 0.8096, 0.166, 0.9283], ["O", 0.3183, 0.4993, 0.6419], ["O", 0.9201, 0.7582, 0.8093], ["O", 0.8422, 0.8826, 0.8425], ["Nb", 0.137, 0.0404, 0.669], ["Nb", 0.0318, 0.009, 0.9019], ["B", 0.1589, 0.2579, 0.7567], ["B", 0.1183, 0.6023, 0.7216], ["O", 0.8191, 0.1562, 0.9666], ["O", 0.3135, 0.1393, 0.5942], ["O", 0.1404, 0.3014, 0.5945], ["O", 0.5168, 0.6615, 0.9279], ["O", 0.5127, 0.97, 0.7034], ["O", 0.1556, 0.0086, 0.9276], ["O", 0.1025, 0.2095, 0.6548], ["O", 0.1726, 0.1407, 0.7605], ["B", 0.1393, 0.2663, 0.681], ["O", 0.2744, 0.9881, 0.68], ["Nb", 0.937, 0.773, 0.8476], ["O", 0.8659, 0.9988, 0.6381], ["O", 0.5651, 0.2145, 0.6752], ["O", 0.8234, 0.0676, 0.8006], ["Nb", 0.9824, 0.1825, 0.6187], ["O", 0.7351, 0.706, 0.6958], ["B", 0.9484, 0.4484, 0.6219], ["O", 0.9711, 0.9995, 0.5939], ["O", 0.6261, 0.5137, 0.9259], ["O", 0.6858, 0.3411, 0.9666], ["O", 0.6693, 0.829, 0.5923], ["O", 0.899, 0.072, 0.9109], ["O", 0.3777, 0.0188, 0.6282], ["B", 0.7471, 0.114, 0.7868], ["O", 0.1551, 0.0072, 0.6325], ["Nb", 0.2154, 0.1063, 0.8386], ["B", 0.1636, 0.0033, 0.9573], ["B", 0.4594, 0.4213, 0.8208], ["O", 0.6794, 0.4618, 0.6901], ["O", 0.4272, 0.0463, 0.7582], ["O", 0.6225, 0.9816, 0.9205], ["O", 0.8596, 0.7153, 0.6441], ["Nb", 0.7798, 0.4961, 0.9404], ["O", 0.0282, 0.0013, 0.9672], ["O", 0.8312, 0.6951, 0.5931], ["O", 0.5714, 0.3958, 0.8129], ["Nb", 0.4223, 0.6757, 0.6324], ["O", 0.0866, 0.3443, 0.6931], ["O", 0.6877, 0.1882, 0.8], ["O", 0.3494, 0.6899, 0.9662], ["B", 0.2527, 0.0092, 0.6107], ["O", 0.899, 0.5163, 0.6385], ["O", 0.164, 0.8708, 0.9664], ["O", 0.1377, 0.899, 0.8491], ["O", 0.908, 0.5579, 0.9115], ["B", 0.6435, 0.5611, 0.699], ["Nb", 0.8415, 0.4205, 0.8794], ["B", 0.3417, 0.5089, 0.7587], ["Nb", 0.5825, 0.2335, 0.8247], ["O", 0.9304, 0.8263, 0.8891], ["O", 0.6139, 0.7269, 0.6394], ["O", 0.3539, 0.6798, 0.596], ["O", 0.8378, 0.6444, 0.9667], ["O", 0.5204, 0.0047, 0.5919], ["O", 0.1267, 0.7076, 0.7387], ["O", 0.9398, 0.9324, 0.7659], ["B", 0.066, 0.3552, 0.7206], ["O", 0.5036, 0.9763, 0.9677], ["O", 0.0799, 0.0664, 0.8138], ["O", 0.3183, 0.5244, 0.7314], ["O", 0.3518, 0.7721, 0.6605], ["O", 0.5219, 0.4838, 0.5943], ["O", 0.575, 0.004, 0.6393], ["B", 0.6236, 0.3186, 0.6956], ["O", 0.2959, 0.135, 0.9667], ["O", 0.6689, 0.8402, 0.9683], ["O", 0.9437, 0.7196, 0.7149], ["O", 0.9993, 0.4785, 0.9666], ["B", 0.3145, 0.6857, 0.6841], ["O", 0.6293, 0.2723, 0.7214], ["Nb", 0.5692, 0.0856, 0.7372], ["O", 0.0585, 0.2545, 0.7388], ["B", 0.0754, 0.9986, 0.755], ["O", 0.1483, 0.3621, 0.9676], ["O", 0.7189, 0.0897, 0.7592], ["O", 0.1904, 0.6479, 0.697], ["B", 0.056, 0.3968, 0.9543], ["O", 0.6622, 0.7675, 0.7954], ["O", 0.7425, 0.2892, 0.914], ["B", 0.0644, 0.7866, 0.7313], ["Nb", 0.7985, 0.8206, 0.62], ["O", 0.501, 0.5112, 0.9659], ["O", 0.668, 0.2724, 0.8584], ["O", 0.1242, 0.9263, 0.7395], ["B", 0.5428, 0.5616, 0.9397], ["O", 0.0391, 0.4617, 0.7293], ["O", 0.394, 0.0928, 0.8283], ["O", 0.8383, 0.1628, 0.5931], ["O", 0.5123, 0.5129, 0.7114], ["B", 0.8811, 0.7778, 0.6988], ["B", 0.4954, 0.0132, 0.618], ["B", 0.5301, 0.6467, 0.7941], ["O", 0.2552, 0.3814, 0.7712], ["B", 0.6106, 0.4387, 0.6066], ["O", 0.9762, 0.3878, 0.8702], ["B", 0.8092, 0.5724, 0.6379], ["Nb", 0.5242, 0.8312, 0.9459], ["O", 0.6522, 0.3492, 0.5937], ["O", 0.1481, 0.1316, 0.8734], ["O", 0.6624, 0.4867, 0.6321], ["O", 0.473, 0.5516, 0.8154], ["O", 0.1855, 0.875, 0.5953], ["O", 0.2172, 0.2105, 0.6934], ["O", 0.9653, 0.3395, 0.6329]]}, "structure_after_r2scan": {"lattice_angstrom": [[9.228, 5.328, 0.0], [-9.228, 5.328, 0.0], [0.0, 0.0, 48.855]], "sites_fractional": [["Si", 0.9981, 0.4992, 0.5621], ["Si", 0.172, 0.8406, 0.5621], ["Si", 0.996, 0.9997, 0.5602], ["Si", 0.1647, 0.3293, 0.5607], ["Si", 0.3358, 0.6688, 0.5619], ["Si", 0.3294, 0.1608, 0.5607], ["Si", 0.5028, 0.4968, 0.5607], ["Si", 0.6649, 0.8309, 0.5603], ["Si", 0.5028, 0.0011, 0.559], ["Si", 0.6638, 0.3362, 0.5604], ["Si", 0.8355, 0.6734, 0.5602], ["Si", 0.8329, 0.166, 0.5597], ["C", 0.1666, 0.6679, 0.5502], ["C", 0.3362, 0.0002, 0.5471], ["C", 0.1651, 0.1648, 0.5478], ["C", 0.3342, 0.4992, 0.5498], ["C", 0.5, 0.8328, 0.5476], ["C", 0.4956, 0.3293, 0.5476], ["C", 0.6654, 0.6653, 0.5474], ["C", 0.8299, 0.9984, 0.5472], ["C", 0.6684, 0.171, 0.5481], ["C", 0.8337, 0.5025, 0.5488], ["C", 0.0038, 0.8367, 0.5481], ["C", 0.0005, 0.3347, 0.5481], ["Si", 0.1666, 0.6671, 0.5103], ["Si", 0.3336, 0.9999, 0.5091], ["Si", 0.1663, 0.1661, 0.5093], ["Si", 0.3336, 0.4998, 0.51], ["Si", 0.4999, 0.8328, 0.5092], ["Si", 0.4988, 0.3322, 0.5093], ["Si", 0.6663, 0.6663, 0.5092], ["Si", 0.8325, 0.9994, 0.5091], ["Si", 0.6671, 0.1679, 0.5093], ["Si", 0.8336, 0.5006, 0.5097], ["Si", 0.0011, 0.8341, 0.5095], ["Si", 0.0002, 0.3337, 0.5095], ["C", 0.1667, 0.5, 0.4966], ["C", 0.3333, 0.8333, 0.4966], ["C", 0.1667, 1.0, 0.4966], ["C", 0.3333, 0.3333, 0.4966], ["C", 0.5, 0.6667, 0.4966], ["C", 0.5, 0.1667, 0.4966], ["C", 0.6667, 0.5, 0.4966], ["C", 0.8333, 0.8333, 0.4966], ["C", 0.6667, 1.0, 0.4966], ["C", 0.8333, 0.3333, 0.4966], ["C", 0.0, 0.6667, 0.4966], ["C", 0.0, 0.1667, 0.4966], ["Si", 0.1667, 0.5, 0.4579], ["Si", 0.3333, 0.8333, 0.4579], ["Si", 0.1667, 1.0, 0.4579], ["Si", 0.3333, 0.3333, 0.4579], ["Si", 0.5, 0.6667, 0.4579], ["Si", 0.5, 0.1667, 0.4579], ["Si", 0.6667, 0.5, 0.4579], ["Si", 0.8333, 0.8333, 0.4579], ["Si", 0.6667, 1.0, 0.4579], ["Si", 0.8333, 0.3333, 0.4579], ["Si", 0.0, 0.6667, 0.4579], ["Si", 0.0, 0.1667, 0.4579], ["C", 0.1667, 0.6667, 0.4449], ["C", 0.3333, 0.0, 0.4449], ["C", 0.1667, 0.1667, 0.4449], ["C", 0.3333, 0.5, 0.4449], ["C", 0.5, 0.8333, 0.4449], ["C", 0.5, 0.3333, 0.4449], ["C", 0.6667, 0.6667, 0.4449], ["C", 0.8333, 0.0, 0.4449], ["C", 0.6667, 0.1667, 0.4449], ["C", 0.8333, 0.5, 0.4449], ["C", 0.0, 0.8333, 0.4449], ["C", 0.0, 0.3333, 0.4449], ["Si", 0.1667, 0.6667, 0.4063], ["Si", 0.3333, 0.0, 0.4063], ["Si", 0.1667, 0.1667, 0.4063], ["Si", 0.3333, 0.5, 0.4063], ["Si", 0.5, 0.8333, 0.4063], ["Si", 0.5, 0.3333, 0.4063], ["Si", 0.6667, 0.6667, 0.4063], ["Si", 0.8333, 0.0, 0.4063], ["Si", 0.6667, 0.1667, 0.4063], ["Si", 0.8333, 0.5, 0.4063], ["Si", 0.0, 0.8333, 0.4063], ["Si", 0.0, 0.3333, 0.4063], ["C", 1.0, 0.5, 0.3935], ["C", 0.1667, 0.8333, 0.3935], ["C", 0.0, 0.0, 0.3935], ["C", 0.1667, 0.3333, 0.3935], ["C", 0.3333, 0.6667, 0.3935], ["C", 0.3333, 0.1667, 0.3935], ["C", 0.5, 0.5, 0.3935], ["C", 0.6667, 0.8333, 0.3935], ["C", 0.5, 1.0, 0.3935], ["C", 0.6667, 0.3333, 0.3935], ["C", 0.8333, 0.6667, 0.3935], ["C", 0.8333, 0.1667, 0.3935], ["Si", 1.0, 0.5, 0.3548], ["Si", 0.1667, 0.8333, 0.3548], ["Si", 0.0, 0.0, 0.3548], ["Si", 0.1667, 0.3333, 0.3548], ["Si", 0.3333, 0.6667, 0.3548], ["Si", 0.3333, 0.1667, 0.3548], ["Si", 0.5, 0.5, 0.3548], ["Si", 0.6667, 0.8333, 0.3548], ["Si", 0.5, 1.0, 0.3548], ["Si", 0.6667, 0.3333, 0.3548], ["Si", 0.8333, 0.6667, 0.3548], ["Si", 0.8333, 0.1667, 0.3548], ["C", 0.1667, 0.6667, 0.3419], ["C", 0.3333, 0.0, 0.3419], ["C", 0.1667, 0.1667, 0.3419], ["C", 0.3333, 0.5, 0.3419], ["C", 0.5, 0.8333, 0.3419], ["C", 0.5, 0.3333, 0.3419], ["C", 0.6667, 0.6667, 0.3419], ["C", 0.8333, 0.0, 0.3419], ["C", 0.6667, 0.1667, 0.3419], ["C", 0.8333, 0.5, 0.3419], ["C", 0.0, 0.8333, 0.3419], ["C", 0.0, 0.3333, 0.3419], ["H", 0.1667, 0.6667, 0.32], ["H", 0.3333, 0.0, 0.32], ["H", 0.1667, 0.1667, 0.32], ["H", 0.3333, 0.5, 0.32], ["H", 0.5, 0.8333, 0.32], ["H", 0.5, 0.3333, 0.32], ["H", 0.6667, 0.6667, 0.32], ["H", 0.8333, 0.0, 0.32], ["H", 0.6667, 0.1667, 0.32], ["H", 0.8333, 0.5, 0.32], ["H", 0.0, 0.8333, 0.32], ["H", 0.0, 0.3333, 0.32], ["Si", 0.0012, 0.4971, 0.0006], ["Si", 0.1669, 0.8382, 0.9994], ["Si", 0.0045, 0.0008, 0.9998], ["Si", 0.1636, 0.3357, 0.0005], ["Si", 0.3335, 0.6689, 0.0001], ["Si", 0.3289, 0.1625, 0.9997], ["Si", 0.4981, 0.5, 0.9996], ["Si", 0.6671, 0.832, 0.0023], ["Si", 0.4975, 0.9951, 0.0002], ["Si", 0.667, 0.3321, 0.9999], ["Si", 0.8366, 0.6676, 0.0009], ["Si", 0.8302, 0.1626, 0.9998], ["C", 0.1656, 0.6681, 0.0119], ["C", 0.3346, 0.9997, 0.0134], ["C", 0.1668, 0.1702, 0.0131], ["C", 0.3329, 0.5008, 0.0125], ["C", 0.5005, 0.8319, 0.0142], ["C", 0.4989, 0.3322, 0.0113], ["C", 0.6671, 0.6642, 0.0128], ["C", 0.8356, 0.9996, 0.0124], ["C", 0.6651, 0.1651, 0.0121], ["C", 0.8342, 0.4989, 0.0126], ["C", 0.9995, 0.833, 0.0135], ["C", 0.9958, 0.3297, 0.0136], ["Si", 0.1665, 0.6674, 0.0511], ["Si", 0.3336, 0.9997, 0.0515], ["Si", 0.1666, 0.1675, 0.0514], ["Si", 0.3334, 0.5, 0.0513], ["Si", 0.4996, 0.8329, 0.0521], ["Si", 0.4993, 0.3325, 0.051], ["Si", 0.6667, 0.666, 0.0517], ["Si", 0.8345, 0.0004, 0.0515], ["Si", 0.6662, 0.1664, 0.0513], ["Si", 0.8338, 0.4998, 0.0515], ["Si", 1.0, 0.8332, 0.0517], ["Si", 0.9988, 0.3321, 0.0518], ["C", 0.1667, 0.5, 0.0643], ["C", 0.3333, 0.8333, 0.0643], ["C", 0.1667, 1.0, 0.0643], ["C", 0.3333, 0.3333, 0.0643], ["C", 0.5, 0.6667, 0.0643], ["C", 0.5, 0.1667, 0.0643], ["C", 0.6667, 0.5, 0.0643], ["C", 0.8333, 0.8333, 0.0643], ["C", 0.6667, 1.0, 0.0643], ["C", 0.8333, 0.3333, 0.0643], ["C", 0.0, 0.6667, 0.0643], ["C", 0.0, 0.1667, 0.0643], ["Si", 0.1667, 0.5, 0.1031], ["Si", 0.3333, 0.8333, 0.1031], ["Si", 0.1667, 1.0, 0.1031], ["Si", 0.3333, 0.3333, 0.1031], ["Si", 0.5, 0.6667, 0.1031], ["Si", 0.5, 0.1667, 0.1031], ["Si", 0.6667, 0.5, 0.1031], ["Si", 0.8333, 0.8333, 0.1031], ["Si", 0.6667, 1.0, 0.1031], ["Si", 0.8333, 0.3333, 0.1031], ["Si", 0.0, 0.6667, 0.1031], ["Si", 0.0, 0.1667, 0.1031], ["C", 0.1667, 0.6667, 0.116], ["C", 0.3333, 0.0, 0.116], ["C", 0.1667, 0.1667, 0.116], ["C", 0.3333, 0.5, 0.116], ["C", 0.5, 0.8333, 0.116], ["C", 0.5, 0.3333, 0.116], ["C", 0.6667, 0.6667, 0.116], ["C", 0.8333, 0.0, 0.116], ["C", 0.6667, 0.1667, 0.116], ["C", 0.8333, 0.5, 0.116], ["C", 0.0, 0.8333, 0.116], ["C", 0.0, 0.3333, 0.116], ["Si", 0.1667, 0.6667, 0.1546], ["Si", 0.3333, 0.0, 0.1546], ["Si", 0.1667, 0.1667, 0.1546], ["Si", 0.3333, 0.5, 0.1546], ["Si", 0.5, 0.8333, 0.1546], ["Si", 0.5, 0.3333, 0.1546], ["Si", 0.6667, 0.6667, 0.1546], ["Si", 0.8333, 0.0, 0.1546], ["Si", 0.6667, 0.1667, 0.1546], ["Si", 0.8333, 0.5, 0.1546], ["Si", 0.0, 0.8333, 0.1546], ["Si", 0.0, 0.3333, 0.1546], ["C", 1.0, 0.5, 0.1674], ["C", 0.1667, 0.8333, 0.1674], ["C", 0.0, 0.0, 0.1674], ["C", 0.1667, 0.3333, 0.1674], ["C", 0.3333, 0.6667, 0.1674], ["C", 0.3333, 0.1667, 0.1674], ["C", 0.5, 0.5, 0.1674], ["C", 0.6667, 0.8333, 0.1674], ["C", 0.5, 1.0, 0.1674], ["C", 0.6667, 0.3333, 0.1674], ["C", 0.8333, 0.6667, 0.1674], ["C", 0.8333, 0.1667, 0.1674], ["Si", 1.0, 0.5, 0.2061], ["Si", 0.1667, 0.8333, 0.2061], ["Si", 0.0, 0.0, 0.2061], ["Si", 0.1667, 0.3333, 0.2061], ["Si", 0.3333, 0.6667, 0.2061], ["Si", 0.3333, 0.1667, 0.2061], ["Si", 0.5, 0.5, 0.2061], ["Si", 0.6667, 0.8333, 0.2061], ["Si", 0.5, 1.0, 0.2061], ["Si", 0.6667, 0.3333, 0.2061], ["Si", 0.8333, 0.6667, 0.2061], ["Si", 0.8333, 0.1667, 0.2061], ["C", 0.1667, 0.6667, 0.2191], ["C", 0.3333, 0.0, 0.2191], ["C", 0.1667, 0.1667, 0.2191], ["C", 0.3333, 0.5, 0.2191], ["C", 0.5, 0.8333, 0.2191], ["C", 0.5, 0.3333, 0.2191], ["C", 0.6667, 0.6667, 0.2191], ["C", 0.8333, 0.0, 0.2191], ["C", 0.6667, 0.1667, 0.2191], ["C", 0.8333, 0.5, 0.2191], ["C", 0.0, 0.8333, 0.2191], ["C", 0.0, 0.3333, 0.2191], ["H", 0.1667, 0.6667, 0.241], ["H", 0.3333, 0.0, 0.241], ["H", 0.1667, 0.1667, 0.241], ["H", 0.3333, 0.5, 0.241], ["H", 0.5, 0.8333, 0.241], ["H", 0.5, 0.3333, 0.241], ["H", 0.6667, 0.6667, 0.241], ["H", 0.8333, 0.0, 0.241], ["H", 0.6667, 0.1667, 0.241], ["H", 0.8333, 0.5, 0.241], ["H", 0.0, 0.8333, 0.241], ["H", 0.0, 0.3333, 0.241], ["O", 0.8289, 0.5514, 0.8598], ["O", 0.9909, 0.4933, 0.5955], ["Nb", 0.863, 0.87, 0.8032], ["O", 0.4602, 0.6195, 0.7729], ["O", 0.9951, 0.9363, 0.6885], ["Nb", 0.4788, 0.0354, 0.6689], ["B", 0.4545, 0.5939, 0.7123], ["O", 0.0015, 0.3353, 0.9294], ["O", 0.4635, 0.6812, 0.6913], ["O", 0.3955, 0.2606, 0.8301], ["Nb", 0.8242, 0.1471, 0.9267], ["O", 0.3619, 0.5291, 0.6412], ["O", 0.9156, 0.7213, 0.8112], ["O", 0.8681, 0.8748, 0.8432], ["Nb", 0.1544, 0.058, 0.6667], ["Nb", 0.0563, 0.0024, 0.8997], ["B", 0.1577, 0.2624, 0.7517], ["B", 0.161, 0.6309, 0.7174], ["O", 0.8213, 0.1499, 0.9659], ["O", 0.3151, 0.1378, 0.5938], ["O", 0.1464, 0.3045, 0.5942], ["O", 0.4966, 0.6473, 0.9283], ["O", 0.5284, 0.9914, 0.7039], ["O", 0.1675, 0.008, 0.9279], ["O", 0.1373, 0.2312, 0.6506], ["O", 0.1365, 0.1341, 0.76], ["B", 0.1939, 0.3027, 0.6752], ["O", 0.295, 0.0089, 0.6786], ["Nb", 0.9405, 0.7443, 0.8495], ["O", 0.8952, 0.0106, 0.6396], ["O", 0.5829, 0.2361, 0.6764], ["O", 0.8371, 0.0381, 0.7987], ["Nb", 0.9893, 0.1885, 0.6179], ["O", 0.7689, 0.7278, 0.6983], ["B", 0.9528, 0.4495, 0.622], ["O", 0.9749, 0.0001, 0.5937], ["O", 0.6132, 0.5085, 0.9246], ["O", 0.6828, 0.3433, 0.9657], ["O", 0.6629, 0.8209, 0.5941], ["O", 0.9271, 0.0695, 0.9078], ["O", 0.3887, 0.028, 0.6278], ["B", 0.7666, 0.0943, 0.7857], ["O", 0.1588, 0.9997, 0.6318], ["Nb", 0.238, 0.0503, 0.8359], ["B", 0.1682, 0.003, 0.9581], ["B", 0.4834, 0.3797, 0.8142], ["O", 0.7045, 0.4818, 0.6917], ["O", 0.4745, 0.0825, 0.7609], ["O", 0.6401, 0.962, 0.921], ["O", 0.8772, 0.7214, 0.6443], ["Nb", 0.7677, 0.5034, 0.9417], ["O", 0.0323, 0.0015, 0.9671], ["O", 0.8353, 0.6976, 0.5931], ["O", 0.5896, 0.3659, 0.8004], ["Nb", 0.4618, 0.6992, 0.6282], ["O", 0.1537, 0.3932, 0.6867], ["O", 0.7088, 0.1646, 0.8003], ["O", 0.3435, 0.6838, 0.9669], ["B", 0.2596, 0.0076, 0.61], ["O", 0.8995, 0.5129, 0.6388], ["O", 0.1661, 0.8696, 0.9669], ["O", 0.146, 0.8489, 0.8481], ["O", 0.8755, 0.5112, 0.9124], ["B", 0.6746, 0.5836, 0.7014], ["Nb", 0.8195, 0.3821, 0.8779], ["B", 0.3525, 0.5138, 0.7577], ["Nb", 0.5744, 0.1978, 0.8184], ["O", 0.9541, 0.8134, 0.8898], ["O", 0.6478, 0.7511, 0.6419], ["O", 0.3529, 0.6789, 0.5952], ["O", 0.8407, 0.6575, 0.9666], ["O", 0.5271, 0.0049, 0.592], ["O", 0.1709, 0.7309, 0.7362], ["O", 0.9396, 0.8957, 0.7664], ["B", 0.1089, 0.3873, 0.7132], ["O", 0.5026, 0.9717, 0.9672], ["O", 0.1042, 0.0199, 0.8115], ["O", 0.3455, 0.5521, 0.731], ["O", 0.4058, 0.8015, 0.6581], ["O", 0.5253, 0.4889, 0.5945], ["O", 0.6067, 0.0549, 0.6386], ["B", 0.6522, 0.3386, 0.6966], ["O", 0.2996, 0.1348, 0.9671], ["O", 0.6626, 0.8285, 0.9684], ["O", 0.9847, 0.7408, 0.7134], ["O", 0.0026, 0.4772, 0.9667], ["B", 0.3651, 0.7176, 0.682], ["O", 0.6726, 0.2925, 0.7216], ["Nb", 0.6029, 0.1052, 0.7372], ["O", 0.0861, 0.2738, 0.7296], ["B", 0.0722, 0.9892, 0.7558], ["O", 0.1471, 0.3566, 0.9674], ["O", 0.7445, 0.085, 0.7575], ["O", 0.2389, 0.6849, 0.6937], ["B", 0.055, 0.3928, 0.9543], ["O", 0.6649, 0.7337, 0.7997], ["O", 0.7369, 0.2306, 0.9065], ["B", 0.1014, 0.8054, 0.7308], ["Nb", 0.8192, 0.8288, 0.6203], ["O", 0.5015, 0.5044, 0.9661], ["O", 0.6576, 0.2561, 0.8521], ["O", 0.1488, 0.9385, 0.7419], ["B", 0.5298, 0.5529, 0.9397], ["O", 0.0734, 0.4869, 0.7224], ["O", 0.4024, 0.0248, 0.8232], ["O", 0.8417, 0.1635, 0.5932], ["O", 0.5455, 0.5401, 0.7145], ["B", 0.9153, 0.7997, 0.6996], ["B", 0.5125, 0.0351, 0.6176], ["B", 0.5329, 0.6157, 0.7955], ["O", 0.2572, 0.3805, 0.767], ["B", 0.6152, 0.4451, 0.6067], ["O", 0.9673, 0.3769, 0.8665], ["B", 0.8169, 0.5766, 0.6382], ["Nb", 0.5187, 0.8224, 0.9464], ["O", 0.6539, 0.3531, 0.594], ["O", 0.1832, 0.0997, 0.8703], ["O", 0.6701, 0.4985, 0.6319], ["O", 0.4731, 0.5003, 0.8131], ["O", 0.1944, 0.8732, 0.595], ["O", 0.2652, 0.2416, 0.6877], ["O", 0.9729, 0.3426, 0.6333]]}, "definitions": "The barrier for holes is the channel's valence edge less the insulator's, and that for electrons is the insulator's conduction edge less the channel's. By our own rule, the glass's valence edge passes over one filled level for every 20 anions, which in oxides usually puts it 0.2 to 0.7 eV under the highest, and with nitrogen can put it further. Its conduction edge passes over up to as many empty levels that are spread over fewer than ten atoms.", "run_times": ["r²SCAN and HSE06 on the channel's crystal (8 atoms): 8 s on 16 vCPUs (Intel Xeon).", "melt, quench and vibrations of the glass with PET-MAD, 6 runs (116 atoms): 2,376 to 4,167 s each on 4 vCPUs (AMD EPYC).", "r²SCAN relaxation of the glass in the DFT code, 6 runs (116 atoms): 283 to 1,138 s each on 16 vCPUs (AMD EPYC, Intel Xeon).", "levels of the glass in the DFT code, once with HSE06 and twice with dielectric-dependent PBE0, 6 runs (116 atoms): 295 to 1,042 s each on 16 vCPUs (AMD EPYC, Intel Xeon).", "melt and quench of the insulator on the channel with PET-MAD, 10 runs (290 atoms): 1,034 to 2,126 s each on 16 vCPUs (AMD EPYC, Intel Xeon).", "r²SCAN relaxation of the stack in the DFT code, 10 runs (386 atoms): 298 to 836 s each on 16 vCPUs (AMD EPYC, Intel Xeon)."]}